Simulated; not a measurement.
{"formula": "Ba2LaSbO6", "space_group": "R-3", "property": "surface energy and band edges", "of": {"face": "(1 1 -2 0)", "termination": "half a plane of O, with O at 0.29 Å beneath it as cut"}, "method": {"name": "r²SCAN on a slab, with HSE06 for the band edges that are marked so", "program": "dft", "known_error": "In our tests on ten faces, ionisation energies were on average 0.4 eV off in HSE06 and 0.8 in r²SCAN, and up to 1.1 and 1.7 too low (MgO), and seven faces' affinities 0.3 and 0.4 eV off on average, and up to 0.9 and 1.2; the surface energy is untested."}, "notes": ["The band edges are the crystal's own, and leave out the face's states in the gap.", "The cut leaves half of one plane on each side, and a face that ends in a whole plane can have very different values.", "The cut breaks 11.4 Ba–O (2.78 to 3.11 Å), 3.8 La–O (2.37 Å) and 3.8 Sb–O (2.00 Å) bonds per nm², besides 11.4 Ba–O (3.37 Å) contacts, for the two new faces together.", "The slab is bare and stoichiometric. A learned potential (PET-OMat) chose its cut and starting positions, from which r²SCAN relaxed it, with its middle held. A reconstruction may have been missed.", "The values leave out spin–orbit coupling.", "The remaining notes are on the crystal's structure and ground state.", "The gap in r²SCAN is typically 20 to 30% too narrow, by our tests."], "values": {"surface_energy_J_per_m2": 1.03, "ionisation_energy_eV": 5.98, "electron_affinity_eV": 1.07, "ionisation_energy_hse06_eV": 6.69, "electron_affinity_hse06_eV": 0.83, "gap_at_face_eV": 3.31, "filled_surface_states_above_valence_top_eV": 0.35, "empty_surface_states_below_conduction_bottom_eV": 1.25, "tensile_surface_stress_averaged_over_directions_N_per_m": 0.4, "outer_atoms_move_out_from_slab_middle_A": {"O": -0.5}}, "structure": {"cell": {"a": 6.14, "c": 14.852}, "sites": [["Ba", "6c", 0, 0, 0.2517], ["La", "3a", 0, 0, 0], ["Sb", "3b", 0, 0, 0.5], ["O", "18f", 0.031, 0.4669, 0.2441]], "relaxed_in": "r²SCAN", "starting_structure": "a calculated one from the Materials Project", "slab": {"atoms": 60, "thickness_A": 18.4, "surface_cell": {"a": 6.09, "b": 8.65, "gamma": 90.7}}}, "ground_state": {"method": "r²SCAN", "program": "dft", "energy_above_hull_meV_per_atom": 0, "magnetic_order": "none"}, "run_times": {"this_property": ["The learned potential PET-OMat, first guess at the structure, which DFT may not use (10 atoms): 8 s on 4 vCPUs (AMD EPYC).", "The learned potential PET-OMat, screening and relaxations of candidate slabs, 3 runs (at most 128 atoms): from 59 s (1 face) to 6.1 min (12 faces) on 16 vCPUs (Intel Xeon), summing to 8.2 min.", "r²SCAN single point, 8 runs (cell with vacuum): from 20 s (40 atoms, 12 k-points) to 52 s (50 atoms, 16 k-points) on 16 vCPUs (AMD EPYC), summing to 4.4 min.", "r²SCAN single point, 5 runs: from 32 s (10 atoms, 96 k-points) to 94 s (40 atoms, 4 k-points, cell with vacuum) on 4 vCPUs (Intel Xeon), summing to 4.4 min.", "r²SCAN relaxation in a fixed cell, 6 runs (cell with vacuum): from 21 s (40 atoms, 6 k-points, 6 steps) to 55 s (50 atoms, 9 k-points, 8 steps) on 16 vCPUs (AMD EPYC), summing to 3.5 min.", "r²SCAN single point with band energies, 3 runs (cell with vacuum): from 65 s (60 atoms, 12 k-points, bands at 20 k-points) to 81 s (80 atoms, 8 k-points, bands at 17 k-points) on 16 vCPUs (AMD EPYC), summing to 3.8 min.", "r²SCAN single point with band energies, 2 runs (10 atoms, bands at 1 k-point): 6 s (3×3×3 k-mesh) and 6 s (50 k-points) on 4 vCPUs (AMD EPYC).", "HSE06 single point with band energies (10 atoms, 3×3×3 k-mesh, bands at 1 k-point): 8 s on 16 vCPUs (AMD EPYC).", "HSE06 single point, 3 runs (4 k-points, cell with vacuum): from 5.6 min (30 atoms) to 89 min (60 atoms) on 16 vCPUs (AMD EPYC), summing to 1.8 h.", "Together these used 34 vCPU-hours.", "These runs were for 3 cuts of its faces together."]}}